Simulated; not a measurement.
{"formula": "K2AgLaCl6", "space_group": "P2_1/c", "property": "effective masses", "method": {"name": "r²SCAN+rVV10 without spin–orbit coupling or phonons, as the bare bands' conductivity masses, averaged over each edge's carriers at 300 K", "program": "The DFT code and BoltzTraP2 26.3.1"}, "notes": ["A carrier's mass is the harmonic mean over directions.", "The distance to the next band is the least at one k-point, among the states within 0.1 eV of the edge.", "A density-of-states mass gives the effective density of states at 300 K, and can lie under the conductivity mass where a band isn't parabolic.", "Spin–orbit coupling splits a degenerate valence top, and can make the holes' density-of-states mass lighter.", "Values are capped at 50 mₑ. A heavier mass is only rough, and the interpolation's noise can make it far too light.", "Coordinates of k are in the reciprocal axes of the conventional cell.", "The remaining notes are on the crystal's structure and ground state.", "r²SCAN+rVV10 puts Cu's and Ag's filled d levels too high, so such a compound's gap is typically 1 to 2 eV too narrow, and can close."], "caution": "Some of these results are doubtful; see the notes after them.", "values": {"electron_mass_mₑ": "over 50", "electron_masses_by_direction_mₑ": {"along b": "over 50", "at 19° from [101]": "over 50", "at 16° from [10−1]": "over 50"}, "electron_density_of_states_mass_mₑ": 43, "effective_density_of_conduction_states_at_300_K_per_cm3": 7.1e+21, "conduction_bottom_at": "zone-boundary point k = (0, 0.5, 0.5)", "distance_to_the_next_conduction_band_eV": 0.0, "hole_mass_mₑ": 3.3, "hole_masses_by_direction_mₑ": {"normal to the ab plane": 1.9, "along b": 5.0, "along a": 5.8}, "hole_density_of_states_mass_mₑ": 9.3, "effective_density_of_valence_states_at_300_K_per_cm3": 7.1e+20, "valence_top_at": "zone-boundary point k = (0, 0.5, 0.5)", "distance_to_the_next_valence_band_eV": 0.0}, "structure": {"cell": {"a": 7.13, "b": 7.719, "c": 12.344, "beta": 122.95}, "sites": [["K", "4e", 0.2114, 0.0857, 0.7457], ["Ag", "2a", 0, 0, 0], ["La", "2d", 0.5, 0, 0.5], ["Cl", "4e", 0.1258, 0.1914, 0.443], ["Cl", "4e", 0.256, 0.6942, 0.4413], ["Cl", "4e", 0.3641, 0.0365, 0.2436]], "relaxed_in": "r²SCAN+rVV10", "starting_structure": "a calculated one from the Alexandria database"}, "ground_state": {"method": "r²SCAN+rVV10", "program": "dft", "energy_above_hull_meV_per_atom": 60, "magnetic_order": "none"}, "notes_on_the_results": {"notes": ["Electrons, whose edge lies at the zone-boundary point k = (0, 0.5, 0.5): 87 mₑ along b, 130 at 19° from [101] and over 240 at 16° from [10−1], with a harmonic mean of 130. Their density-of-states mass, with all bands and valleys, is 43.1 mₑ. Two bands meet at the edge, to within 5 meV.", "Two bands meet at the valence top, to within 5 meV.", "HSE06 puts the conduction bottom at Γ, so the electrons' masses may differ from these."], "on_the_method": {"known_error": "We have no test on bands as narrow as its electrons' and holes', whose masses depend strongly on the functional, and whose real carriers often hop as small polarons."}}, "run_times": {"this_property": ["r²SCAN+rVV10 single point with band energies, 6 runs (20 atoms, 24 k-points): from 18 s (bands at 33 k-points) to 74 s (bands at 320 k-points) on 16 vCPUs (Intel Xeon), summing to 3.8 min.", "r²SCAN+rVV10 single point with band energies (20 atoms, 24 k-points, bands at 2 k-points): 13 s on 4 vCPUs (Intel Xeon).", "BoltzTraP2, band interpolation and Boltzmann transport (20 atoms, 20 bands, 514 irreducible k-points): 19 s on 4 vCPUs (AMD EPYC).", "Together these used 62 vCPU-minutes."]}}